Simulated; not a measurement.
{"formula": "Cs3LaPu2Te6", "space_group": "C2/m", "property": "Bader charges", "method": {"name": "r²SCAN+rVV10, with Bader's analysis of the density", "program": "our DFT code", "known_error": "In our tests on over 100 crystals, our DFT code's and VASP's mean charges of an element differed by 0.01 e in the median, and by about 0.3 e at most, in perchlorates, where our DFT code's match a calculation with all the electrons."}, "notes": ["A Bader charge is not an oxidation state: in a salt it's usually smaller, and in an alloy it also counts how the atoms share the space.", "Our own script averages the atoms' charges, and gives any maximum of the density on a bond between two like atoms of a non-metal or metalloid to those atoms.", "The values leave out spin–orbit coupling.", "The remaining notes are on the crystal's structure and ground state.", "A partly filled 5f shell has several states in r²SCAN, and a calculation can end in one that is up to 0.1 eV per atom above the lowest, with another gap and another ranking of the magnetic orders.", "With moments on an open 5f shell, the gap in r²SCAN+rVV10 was typically one to two thirds of HSE06's in our tests, both without spin–orbit coupling, which may narrow them.", "With spin–orbit coupling a gap in r²SCAN+rVV10 is usually too narrow, so it needn't be nearer the real one than the gap without.", "r²SCAN+rVV10 can choose the wrong magnetic order, or give one to a crystal that really has none."], "caution": "The crystal's structure or ground state is in some doubt; see the notes after the results.", "values": {"mean_charges_e": {"Cs": 0.76, "La": 1.76, "Pu": 1.63, "Te": -1.22}, "mean_basin_volumes_Å3": {"Cs": 40.9, "La": 24.0, "Pu": 23.9, "Te": 50.5}}, "structure": {"cell": {"a": 8.077, "b": 13.983, "c": 9.222, "beta": 106.92}, "sites": [["Cs", "2a", 0, 0, 0], ["Cs", "4g", 0, 0.3355, 0], ["La", "2d", 0, 0.5, 0.5], ["Pu", "4h", 0, 0.1668, 0.5], ["Te", "4i", 0.2252, 0, 0.6941], ["Te", "8j", 0.235, 0.3302, 0.6953]], "relaxed_in": "r²SCAN+rVV10", "starting_structure": "a calculated one from the Alexandria database"}, "ground_state": {"method": "r²SCAN+rVV10", "program": "our DFT code", "energy_above_hull_meV_per_atom": 0, "magnetic_order": "antiferromagnetic"}, "notes_on_the_results": {"notes": ["The remaining notes are on the crystal's structure and ground state.", "The ground state's moments on plutonium are the spins alone, without the orbital moments that spin–orbit coupling brings. The real moments on plutonium, and their order, may be quite different, or they may vanish.", "The ground state's band edges weren't searched for again with spin–orbit coupling, so its gap with that may be too wide."]}, "run_times": {"this_property": ["Our DFT code, r²SCAN+rVV10 single point with Bader charges (48 atoms, 36 k-points, spin-polarised): 22 min on 16 vCPUs (Intel Xeon)."]}}